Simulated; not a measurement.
{"material": "A free film of polar orthorhombic (Pca2₁) Hf0.5Zr0.5O2 with (111) faces, 5 layers of cations thick, at its crystal's own lattice, with 1 × (O replaced by 2 Cl) on each face of the cell", "series": ["A free film of polar orthorhombic (Pca2₁) Hf0.5Zr0.5O2 with (111) faces, 5 layers of cations thick, at its crystal's own lattice, with both faces ended alike. What changes is the ending.", "A free film of a compound in the phase polar orthorhombic (Pca2₁) with (111) faces, 5 layers of cations thick, at its crystal's own lattice, with 1 × (O replaced by 2 Cl) on each face of the cell. What changes is the compound.", "A free film of Hf0.5Zr0.5O2 with faces that come from the fluorite cube's {111}, 5 layers of cations thick, at its crystal's own lattice, with 1 × (O replaced by 2 Cl) on each face of the cell. What changes is the phase and its face."], "method": "Plane-wave PAW DFT in VASP 6.6.1, with static nuclei and a 600 eV cutoff, on a neutral periodic film of Zr10Hf10O38Cl4 with 14 Å of vacuum and a dipole correction. It was cut from the crystal's r²SCAN+rVV10 structure (indexed on a cell of 5.248, 5.039 and 5.061 Å at 90.0°, 90.2° and 90.0°), with a face of 7.142 × 7.275 Å at 60.9°. Hf and Zr fill alternate planes, which cross the film. Energies are on a 1×2 k-mesh that is shifted off Γ. Levels are on a 2×2 one with Γ, which can miss a band's edge, and so are HSE06's energies, as differences from r²SCAN+rVV10's. One-shot HSE06 is HSE06's energy and levels on r²SCAN+rVV10's orbitals, without self-consistency. There is no vibrational energy, substrate or electrode. The learned potential PET-MAD, with an electrostatic term of ours, relaxed 858 arrangements of a face on 1 cut of the crystal, with the inside held, and then 46 whole films. It also relaxed 2 starts made from the forms that like films take at another thickness or strain, in a smaller cell or in a like compound, or from its own with Hf and Zr exchanged. With steps from PET-MAD, r²SCAN+rVV10 relaxed 8 structures, and this is the lowest that keeps the phase. The others ended +0.00, +0.02, +0.02, +0.04, +0.15, -0.22 and -0.24 eV from it. No larger cell was searched, and no other phase unless this film or a like one fell into it. Every atom was free, with no symmetry. The other functionals' values are single points on that structure and on its crystal's. By our own marks, a film keeps its phase if at most a twentieth of its middle layers' bonds break, as few are new, and as vectors they lie within 0.35 Å of the crystal's on average. A bond that moves by over 1.2 Å counts as broken.", "known_errors": ["We have no measured energy for this sort of ending.", "The crystals' ionisation energies in HSE06, one-shot or self-consistent, against 9 from photoemission on oxides and GaN: 7% off on average (our mark is 10%), and 3 are too large in size; the changes between them are 71% off (mark 50%), and 24 of 27 go the right way. This missed our marks.", "A search with twice the effort, from another seed, found a lower form, by over 0.02 J/m², in 3 of 34 films with an ending or moved ions that keep their phase. The largest gain was 0.09 J/m², or 8% of their mean surface energy.", "The records give the forms so found, but a film with no such start may have missed as much.", "In PBEsol, Quantum ESPRESSO's energies for each area differ from VASP's by 1.1% on average, in 82 of our bare films.", "On average over the 306 of our bare Hf0.5Zr0.5O2 films that had both, one-shot HSE06 differs from self-consistent HSE06 by 0.2% in the energy for each area, +0.05 eV (+0.6%) in the ionisation energy and +0.13 eV (+2.4%) in the gap."], "doubts": ["Some of these results are doubtful; see the notes after them."], "thickness_at_the_crystal's_density_nm": 1.47, "r²SCAN+rVV10_phase": "Of the 53 bonds that its middle has as cut, it has broken 0, and it has made 0 new. As vectors they lie 0.13 Å from the crystal's. The coordination there is 6.6. So it keeps its phase. It is only metastable, as another film that was found lies 0.24 eV a cell (12 meV per cation) lower in r²SCAN+rVV10, at the same lattice. Of the 53 bonds that that one's middle has as cut, it has broken 0, and it has made 7 new. As vectors they lie 0.49 Å from the crystal's. The coordination there is 6.7. So it has left its phase, as it was cut. Of the compound's crystals that we calculated, each turned and strained to fit, the nearest to its middle is tetragonal (P4₂/nmc), with the atoms a root-mean-square 0.05 Å off, and the next is polar orthorhombic (Pca2₁), at 0.42 Å.", "energies": {"about": "The film's energy over that of its crystal and the gases, for the area of its two faces, so it's their mean. The cell takes up 4 HCl and gives off 2 H2O, as free molecules at 0 K.", "excess_energy_J_per_m2": {"r²SCAN+rVV10": 0.965, "r²SCAN": 0.802, "PBEsol": 0.759, "LDA": 0.886, "one-shot HSE06": 0.727, "spread_as_percent_of_the_main_value": 25}, "the_compound's_usual_phase": "monoclinic (P2₁/c)", "the_film's_energy_over_that_phase's_crystal_and_the_gases_meV_per_cation": {"r²SCAN+rVV10": 312.1, "r²SCAN": 281.8, "PBEsol": 270.3, "LDA": 294.3, "one-shot HSE06": 272.1}, "its_own_crystal's_part_of_that_meV_per_cation": {"r²SCAN+rVV10": 38.7, "r²SCAN": 54.6, "PBEsol": 55.2, "LDA": 43.3, "one-shot HSE06": 66.1}, "coverage": "2.20 × (O replaced by 2 Cl) per nm²", "energy_of_the_change_from_the_bare_film_eV": {"for": "each (O replaced by 2 Cl)", "r²SCAN+rVV10": -1.975, "r²SCAN": -1.733, "PBEsol": -1.674, "LDA": -1.995, "one-shot HSE06": -1.61, "methods_agree_on_the_sign": "yes"}}, "r²SCAN+rVV10_stress": {"about": "The film's stress beyond its crystal's, as the mean of its two faces. It's positive where a face would shrink, and x is along the cell's first axis.", "excess_stress_N_per_m": {"xx": 1.82, "yy": 1.02, "xy": 0.42}}, "r²SCAN+rVV10_polarisation": {"the_crystal's_bound_charge_by_formal_charges": "0.87 e on each face of the cell (31 μC/cm²), positive on the bottom", "cations'_mean_shift_against_the_anions_along_x_y_and_the_normal_A": {"in_the_crystal": [0.204, -0.127, -0.16], "in_the_film's_middle": [0.178, -0.114, -0.059]}, "about_that_shift": "The film's is the crystal's, plus the mean change in each middle cation's offset from the centre of the 8 anions that are its nearest in the unstrained crystal. ", "that_shift_in_the_middle_along_the_crystal's_as_percent_of_it": 72}, "levels_eV": {"the_top's_vacuum_over_the_bottom's": {"r²SCAN+rVV10": 2.21, "r²SCAN": 2.21, "PBEsol": 2.01, "LDA": 2.0}, "about_the_edges": "Against the vacuum beside each face. The film's own edges are its last filled and first empty levels, wherever in the film they lie. The crystal's edges are those of the bulk, placed by the mean potential at the middle layers' cations, so they leave out surface states and confinement.", "the_film's_own_edges": {"r²SCAN+rVV10": {"top": {"ionisation_energy": 7.93, "electron_affinity": 5.35}, "bottom": {"ionisation_energy": 5.72, "electron_affinity": 3.14}, "gap": 2.58}, "one-shot HSE06": {"top": {"ionisation_energy": 8.61, "electron_affinity": 4.89}, "bottom": {"ionisation_energy": 6.41, "electron_affinity": 2.68}, "gap": 3.73}}, "the_crystal's_edges": {"r²SCAN+rVV10": {"top": {"ionisation_energy": 9.0, "electron_affinity": 4.45}, "bottom": {"ionisation_energy": 6.8, "electron_affinity": 2.25}, "gap": 4.55}, "one-shot HSE06": {"top": {"ionisation_energy": 9.75, "electron_affinity": 3.97}, "bottom": {"ionisation_energy": 7.55, "electron_affinity": 1.77}, "gap": 5.78}}, "change_in_the_crystal's_ionisation_energy_from_the_bare_film_as_the_faces'_mean": {"r²SCAN+rVV10": 0.59, "one-shot HSE06": 0.59, "methods_agree_on_the_sign": "yes"}}, "r²SCAN+rVV10_structure": {"about": "Coordinations are Hoppe's effective ones, with their weighted bond lengths. An anion's charge is Bader's, with its hydrogens'. A face's anions are those down to 1.2 Å under its outer layer of cations.", "space_group_within_0.05_A": "P1", "its_cut_leaves_two_like_faces": false, "the_crystal": {"coordination": 6.8, "bond_A": 2.139, "bader_charge_e": 2.67, "anions": ["4 O on 3 cations at 2.11 Å, -1.33 e", "4 O on 4 cations at 2.18 Å, -1.35 e"]}, "layers_of_cations_from_the_top": {"coordination": [5.7, 6.4, 6.6, 6.5, 6.1], "bond_A": [2.163, 2.126, 2.13, 2.134, 2.164], "bader_charge_e": [2.64, 2.68, 2.67, 2.67, 2.61]}, "spacings_between_them_A": [2.985, 2.976, 2.963, 2.978], "their_changes_from_the_crystal's_percent": [1.2, 0.9, 0.5, 1.0], "each_face's_anions_and_any_foreign_ones_inside": {"top": ["1 Cl on 1 cation at 2.38 Å, -0.63 e", "1 Cl on 3 cations at 2.80 Å, -0.69 e", "6 O on 3 cations at 2.15 Å, -1.32 e", "1 O on 4 cations at 2.16 Å, -1.33 e"], "bottom": ["1 Cl on 2 cations at 2.69 Å, -0.70 e", "1 Cl on 3 cations at 2.75 Å, -0.72 e", "4 O on 3 cations at 2.13 Å, -1.30 e", "2 O on 4 cations at 2.22 Å, -1.36 e"]}, "cell_A": [[7.142, 0.0, 0.0], [3.541, 6.355, 0.0], [0.0, 0.0, 30.5]], "fractional_positions": {"Cl": "0.8514 0.5754 0.7699; 0.3630 0.2839 0.7401; 0.3059 0.3906 0.2425; 0.4214 0.7694 0.2301", "O": "0.3048 0.8594 0.7029; 0.7994 0.3053 0.7021; 0.7803 0.8955 0.7017; 0.1525 0.6250 0.6760; 0.6683 0.6590 0.6617; 0.1379 0.2233 0.6582; 0.5380 0.2427 0.6492; 0.9594 0.9724 0.6209; 0.4164 0.6156 0.6119; 0.4696 0.9811 0.6092; 0.9744 0.5493 0.6033; 0.8018 0.3350 0.5834; 0.3327 0.3414 0.5649; 0.7818 0.8775 0.5561; 0.1944 0.9445 0.5523; 0.5965 0.6413 0.5244; 0.0600 0.3259 0.5146; 0.6424 0.2283 0.5118; 0.1343 0.6718 0.5116; 0.4611 0.0202 0.4884; 0.9924 0.0318 0.4682; 0.4436 0.5482 0.4574; 0.8381 0.6371 0.4534; 0.2479 0.3190 0.4275; 0.7091 0.0257 0.4204; 0.3126 0.9081 0.4155; 0.7933 0.3597 0.4128; 0.1203 0.7026 0.3954; 0.6558 0.7258 0.3679; 0.0977 0.2207 0.3604; 0.4928 0.3275 0.3537; 0.8858 0.9880 0.3382; 0.3428 0.7379 0.3248; 0.9932 0.5716 0.3166; 0.4398 0.0608 0.3131; 0.7469 0.4199 0.2942; 0.0052 0.0735 0.2669; 0.7750 0.8877 0.2650", "Hf": "0.9536 0.5147 0.6948; 0.9861 0.9973 0.6855; 0.6604 0.6710 0.5889; 0.6460 0.1681 0.5873; 0.3200 0.3533 0.4935; 0.3114 0.8451 0.4910; 0.9858 0.0334 0.3989; 0.9717 0.5282 0.3934; 0.6384 0.7354 0.2990; 0.6682 0.1810 0.2966", "Zr": "0.4768 0.5177 0.6802; 0.4782 0.0006 0.6787; 0.1346 0.2147 0.5891; 0.1337 0.7014 0.5824; 0.7976 0.8965 0.4887; 0.7910 0.3865 0.4843; 0.4587 0.5832 0.3901; 0.4536 0.0747 0.3865; 0.1018 0.2589 0.2962; 0.1042 0.7728 0.2864"}}, "notes_on_the_results": {"doubts": ["By formal charges, the crystal's polarisation and any moved ions leave over 11 μC/cm² on each face. So its energy and stress include those of the field and the changed polarisation throughout it, and aren't its faces' own.", "No barrier towards the lower film was calculated, so this one may only rest on a shoulder on the way there."]}, "run_times": ["a crystal's r²SCAN+rVV10 relaxation in VASP, with steps from PET-MAD, 5 runs (12 to 24 atoms): 246 to 776 s each on 16 vCPUs (AMD EPYC, Intel Xeon).", "a search of the faces with the learned potential PET-MAD, 5 runs (60 to 62 atoms): 336 to 589 s each on 16 vCPUs (AMD EPYC).", "a film's r²SCAN+rVV10 relaxation in VASP, with steps from PET-MAD, 12 runs (60 to 62 atoms): 647 to 2,116 s each on 16 vCPUs (AMD EPYC).", "relaxations with the learned potential PET-MAD, 4 runs (60 to 62 atoms): 39 to 122 s each on 8 vCPUs (AMD EPYC, Intel Xeon).", "a film's single points in VASP, in r²SCAN+rVV10, r²SCAN, PBEsol and the LDA, with Bader's charges by critic2, 2 runs (60 to 62 atoms): 1,193 to 1,401 s each on 16 vCPUs (AMD EPYC, Intel Xeon).", "a film's one-shot HSE06 single point in VASP, after one in r²SCAN+rVV10, 2 runs (60 to 62 atoms): 1,183 to 2,238 s each on 16 vCPUs (Intel Xeon).", "a crystal's single points in VASP, in r²SCAN+rVV10, r²SCAN, PBEsol and the LDA, with Bader's charges by critic2 (12 atoms): 248 s on 8 vCPUs (AMD EPYC).", "a crystal's one-shot HSE06 single point in VASP, after one in r²SCAN+rVV10, 3 runs (12 atoms): 174 to 248 s each on 8 vCPUs (AMD EPYC).", "a crystal's single points in VASP, in r²SCAN+rVV10, r²SCAN, PBEsol and the LDA, with Bader's charges by critic2, 2 runs (12 atoms): 169 to 322 s each on 16 vCPUs (AMD EPYC).", "a molecule's r²SCAN+rVV10 relaxation in VASP, and its single points in the other functionals, 2 runs (2 to 3 atoms): 239 to 457 s each on 16 vCPUs (AMD EPYC)."]}